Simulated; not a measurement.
{"formula": "Tl2NpCl4F2", "space_group": "C2/m", "property": "Mössbauer parameters", "of": {"nucleus": "237Np"}, "method": {"name": "r²SCAN+rVV10", "program": "dft", "known_error": "In our tests its isomer shifts missed 6 measured ones by 6 mm/s on average, of a range of 92."}, "notes": ["The parameters are for atoms at rest. They are calculated with harder PAW data than usual. Velocities are for the γ ray of 59.54 keV. The coupling is eQVzz, for the ground level's tabulated quadrupole moment Q of +3886 mb (Stone, IAEA, INDC(NDS)-0833, 2021).", "The isomer shift is against NpAl₂, from the density at the nucleus by a straight line that is fitted to the measured shifts of 6 sites. So few sites, of which only one is in a metal, make the known error itself unsure. The one of Np(VI) was missed by 16 mm/s when it was left out of the fit. We haven't compared this nucleus's calculated couplings with measured ones.", "Spin–orbit coupling is left out, which can move the gradients at and beside Tl and Np. In our tests it moved some heavy elements' by next to nothing, and Bi's in Bi₂Se₃ by over half.", "The gradients are those of the magnetic state, whose order, uneven filling of the orbitals or slight distortion can give a site a gradient or an asymmetry that the structure's symmetry forbids.", "The remaining notes are on the crystal's structure and ground state.", "A partly filled 5f shell has several states in r²SCAN, and a calculation can end in one that is up to 0.1 eV per atom above the lowest, with another gap and another ranking of the magnetic orders.", "The ground state's moments on neptunium are the spins alone, without the orbital moments that spin–orbit coupling brings. The real moments on neptunium, and their order, may be quite different, or they may vanish.", "r²SCAN puts the filled 5f levels of neptunium too high and the empty ones too low, so the real gap may be much wider than r²SCAN's, as it was by 1.5 to 2 eV in our tests of three dioxides.", "With spin–orbit coupling a gap in r²SCAN+rVV10 is usually too narrow, so it needn't be nearer the real one than the gap without.", "r²SCAN+rVV10 can choose the wrong magnetic order, or give one to a crystal that really has none."], "caution": "The crystal's structure or ground state is in some doubt; see the notes after the results.", "structure": {"cell": {"a": 11.213, "b": 7.406, "c": 5.5, "beta": 99.08}, "sites": [["Tl", "4i", 0.3343, 0, 0.685], ["Np", "2a", 0, 0, 0], ["Cl", "8j", 0.1098, 0.2578, 0.7862], ["F", "4i", 0.1441, 0, 0.2915]], "relaxed_in": "r²SCAN+rVV10", "starting_structure": "a calculated one from the Alexandria database"}, "values": {"sites": {"Np": {"isomer_shift_mm_per_s": -7, "quadrupole_coupling_mm_per_s": null}}}, "ground_state": {"method": "r²SCAN+rVV10", "program": "dft", "energy_above_hull_meV_per_atom": 30, "magnetic_order": "ferromagnetic", "kind_of_order_is_decided_in_this_method": false}, "notes_on_the_results": {"notes": ["At Np the calculation gives a quadrupole coupling eQVzz of −70.87 mm/s, from Vzz = −36.2 towards a neighbouring F and η = 0.15, with Vzz in 10²¹ V/m².", "No quadrupole coupling is given as a value, since the f shell may be partly filled, and this calculation can't be relied on for which of its orbitals are filled.", "No hyperfine field is given, since at Np it usually comes mostly from the 5f electrons' orbital moment, which needs spin–orbit coupling.", "The remaining notes are on the crystal's structure and ground state.", "The magnetic order is undecided, since the lowest states are too close to rank with confidence.", "The gap depends on the order: in r²SCAN+rVV10 and on the same k-points, another state, with opposed spins and no net moment, has a gap that is 0.08 eV wider."]}, "run_times": {"this_property": ["r²SCAN+rVV10 single point with electric field gradients (9 atoms, 256 k-points, spin-polarised, 800 eV cutoff): 3.0 min on 16 vCPUs (Intel Xeon)."]}}